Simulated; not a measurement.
{"formula": "Y2Ru2O7", "space_group": "Fd-3m", "property": "lattice thermal conductivity", "of": {"temperature_K": 600}, "method": {"name": "the phonons' Boltzmann equation with three-phonon, four-phonon and isotope scattering but none by spins, and wave-like tunnelling between branches, on forces from r²SCAN", "program": "The DFT code, phono3py 4.13 and FourPhonon 1.3, with our own scripts for the force constants"}, "notes": ["The crystal is taken as perfectly ordered, and any mixing of its elements on one kind of site, as in a solid solution, would usually lower the conductivity, and greatly if their masses differ widely.", "The conductivity is a mean over directions, for the perfect lattice as it is at 0 K, whether or not that survives to this temperature.", "The force constants were fitted to the forces in 18 randomly displaced supercells, without the long-range forces of Born charges, for which the crystal's gap in r²SCAN is too narrow.", "The strongest bonds set the cubic forces' share, which says little of a loosely held atom.", "The carriers' medians are weighted by the heat that each mode carries, and that of the free path needn't be the product of the other two. These medians follow whichever modes still carry the heat, so more scattering can raise them.", "Branches are counted from the lowest at each wavevector.", "The phonons' mesh has 343 wavevectors, and a listed mode's share of the heat is that of all its equivalent wavevectors together. The modes nearest Γ also stand for the longer waves that the mesh misses, so their shares, and those of the lowest frequencies, depend on the mesh.", "Tunnelling between branches is in the conductivity, and is left out of the shares of the heat and of the medians. Tunnelling isn't calculated again for any figure in grains, with one isotope or without four-phonon scattering.", "The grains' walls are taken to scatter every phonon.", "The heat capacity and the diffusivity too are the vibrations' alone.", "Wavevectors q are in the reciprocal axes of the conventional cell.", "The remaining notes are on the crystal's structure and ground state.", "r²SCAN can choose the wrong magnetic order, or give one to a crystal that really has none."], "caution": "Some of these results are doubtful; see the notes after them.", "values": {"conductivity_W_per_m_K": 3.4, "isotopically_pure_conductivity_W_per_m_K": 3.4, "conductivity_in_100_nm_grains_W_per_m_K": 2.4, "lattice_thermal_diffusivity_mm2_per_s": 1.0, "isochoric_heat_capacity_MJ_per_m3_K": 3.25, "heat_carriers": {"median_free_path_nm": 51, "median_speed_km_per_s": 3.7, "median_lifetime_ps": 11, "percent_of_heat_capacity_that_carries_half_the_heat": 0.2}, "frequency_below_which_heat_is_carried_cm-1": {"50%": 59, "90%": 189}, "percent_of_heat_by_frequency_cm-1": {"0 to 50": 34, "50 to 100": 46, "100 to 150": 7, "150 to 200": 3, "200 to 250": 3, "250 to 300": 1, "300 to 350": 1, "over 350": 5}, "percent_of_heat_by_branch": {"1": 30, "2": 25, "3": 24, "4": 0, "5": 1, "6": 3, "7 to 66": 17}, "modes_that_carry_the_most_heat": [{"branch": 3, "at": "q = (1/7, 1/7, 1/7)", "equivalent_wavevectors": 8, "frequency_cm-1": 60, "speed_km_per_s": 7.1, "lifetime_ps": 11, "percent_of_heat": 13.1}, {"branch": 1, "at": "q = (1/7, 1/7, 1/7)", "equivalent_wavevectors": 8, "frequency_cm-1": 31, "speed_km_per_s": 3.8, "lifetime_ps": 34, "percent_of_heat": 11.4}, {"branch": 2, "at": "q = (1/7, 1/7, 1/7)", "equivalent_wavevectors": 8, "frequency_cm-1": 31, "speed_km_per_s": 3.8, "lifetime_ps": 34, "percent_of_heat": 11.4}, {"branch": 3, "at": "q = (2/7, 0, 0)", "equivalent_wavevectors": 6, "frequency_cm-1": 68, "speed_km_per_s": 7.0, "lifetime_ps": 13, "percent_of_heat": 10.7}, {"branch": 1, "at": "q = (2/7, 2/7, 0)", "equivalent_wavevectors": 12, "frequency_cm-1": 50, "speed_km_per_s": 3.5, "lifetime_ps": 18, "percent_of_heat": 6.1}, {"branch": 1, "at": "q = (3/7, 1/7, 1/7)", "equivalent_wavevectors": 24, "frequency_cm-1": 58, "speed_km_per_s": 3.4, "lifetime_ps": 6.6, "percent_of_heat": 3.9}, {"branch": 2, "at": "q = (3/7, 1/7, 1/7)", "equivalent_wavevectors": 24, "frequency_cm-1": 59, "speed_km_per_s": 3.4, "lifetime_ps": 5.3, "percent_of_heat": 3.1}, {"branch": 1, "at": "q = (2/7, 0, 0)", "equivalent_wavevectors": 6, "frequency_cm-1": 36, "speed_km_per_s": 3.7, "lifetime_ps": 11, "percent_of_heat": 2.6}], "heat_capacity_weighted_anharmonic_linewidth_percent_of_frequency": 5.9, "cubic_forces_at_classical_thermal_displacements_percent_of_harmonic": 19, "four_phonon_percent_of_heat_carrying_phonons_scattering": 10, "tunnelling_percent_of_conductivity": 17}, "structure": {"origin_choice": 2, "cell": {"a": 10.149}, "sites": [["Y", "16c", 0, 0, 0], ["Ru", "16d", 0.5, 0.5, 0.5], ["O", "8a", 0.125, 0.125, 0.125], ["O", "48f", 0.4138, 0.125, 0.125]], "relaxed_in": "r²SCAN", "starting_structure": "a calculated one from the Materials Project"}, "ground_state": {"method": "r²SCAN", "program": "dft", "energy_above_hull_meV_per_atom": 0, "magnetic_order": "antiferromagnetic", "kind_of_order_is_decided_in_this_method": false}, "notes_on_the_results": {"notes": ["The forces are those of its antiferromagnetic order at 0 K. Its spins then have less symmetry than the crystal, so the fit averages the force constants over their domains, and misses the harmonic forces by 4.7%. Heat that the spins carry is left out, and so is their scattering of phonons. In our test at 300 K, MnF₂, MnO and MnTe, and NiO and Fe₂O₃ with a U, came out at 0.7 to 1.4 times their measured conductivities, but Cr₂O₃ at 3.4 times.", "The conductivity would be 12% higher without four-phonon scattering, and unchanged in the relaxation-time approximation.", "Our own correction for the longest sound waves, which phono3py's mesh samples poorly, gives 19% of the conductivity.", "At 600 K its phonons are strongly damped. Heat then also shifts their frequencies, which is left out, and can change the value by a third or more.", "A separate calculation of its harmonic spectrum, by frozen waves, found no imaginary mode at its own wavevectors.", "The remaining notes are on the crystal's structure and ground state.", "The magnetic order is undecided, since the states that were compared may fill their orbitals differently.", "In its magnetic order, a distortion shifts atoms by up to 0.02 Å, which is averaged out in the structure that is given.", "Without a U, the gap in r²SCAN of a compound with moments on an open d shell can be several times too narrow.", "The ground state leaves out spin–orbit coupling, which is strong on Ru, and can change or remove the moments, and with them the order and any gap."], "on_the_method": {"known_error": "In our test of r²SCAN near 300 K on 7 crystals with such strongly damped phonons, it was typically a factor of 1.4 from the measured value, and mostly too low. None of those was a metal or a magnet, or held hydrogen."}}, "run_times": {"this_property": ["Drawing of randomly displaced supercells: 2 s on 4 vCPUs (AMD EPYC).", "r²SCAN single point, 20 runs (spin-polarised): from 2.7 min (132 atoms, 4 k-points) to 66 min (220 atoms, 6 k-points) on 16 vCPUs, summing to 8.2 h.", "r²SCAN single point, 2 runs (220 atoms, 12 k-points, spin-polarised): 23 to 40 min each on 32 vCPUs.", "phono3py and FourPhonon, phonon Boltzmann transport with three-phonon scattering and randomly sampled four-phonon processes, after a fit of force constants to given forces (22 atoms, 343 three-phonon q-points): 46 s on 16 vCPUs (AMD EPYC).", "Together these used 166 vCPU-hours."]}}